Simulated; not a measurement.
{"formula": "TaGe2", "space_group": "P4/nmm", "property": "orbital make-up of the electronic states", "method": {"name": "r²SCAN, with Löwdin's projections of the states", "program": "our DFT code", "known_error": "In our tests on 61 crystals, our DFT code and VASP agreed within 0.05 eV on a centre and 1 point on a share nine times in ten, but another choice of orbitals often changes a share by 10 to 60% of itself, and typically moves a centre by 0.1 eV, or by 0.3 for an early metal's d and 0.7 for a metal's p."}, "notes": ["Our DFT code projects the states on free atoms' orbitals, made orthogonal by Löwdin's method, and our own script averages over energy, so counts and shares are approximate.", "A shell's centre is the mean energy of the middle 80% of its filled states, over all its element's atoms, and its marks are the means around their 10% and 90% points. Its count includes its share of the bonds, so a formally empty shell has one too.", "Energies are from the Fermi level, and states are counted down to −17 eV. A shell may have gaps between its marks, so its centre is a mean and needn't be a level. Weight in a distant band can pull a mark far out, and the centre too.", "Densities of states are of both spins, and are converged to about 5%, except beside narrow peaks and in dips. Those at the Fermi level are averaged over about 0.1 eV, so beside a steep edge they take in its tail.", "The rest of the states lies in shells that aren't named, such as most elements' outer s, or in no orbital, as between the atoms. Most metals' empty p shells aren't projected on, so their neighbours' counts and shares take in part of that weight.", "These states are calculated without spin–orbit coupling, which would split Ta 5d."], "caution": "The crystal's structure or ground state is in some doubt; see the notes after the results.", "values": {"filled_shells": {"Ta 5d": {"electrons_per_atom": 4.1, "centre_eV": -2.23, "lower_mark_eV": -6.9, "upper_mark_eV": -0.5}, "Ge 4s": {"electrons_per_atom": 1.3, "centre_eV": -8.54, "lower_mark_eV": -12.1, "upper_mark_eV": -3.8}, "Ge 4p": {"electrons_per_atom": 2.8, "centre_eV": -3.36, "lower_mark_eV": -8.9, "upper_mark_eV": -0.8}}, "states_at_the_fermi_level_per_eV_per_atom": 0.34, "mean_states_per_eV_per_atom_in_ranges_from_the_fermi_level": {"−1.5 to 0 eV": 0.73, "−0.3 to 0 eV": 0.39, "0 to 0.3 eV": 0.3, "0 to 1.5 eV": 0.24}, "shares_at_the_fermi_level_percent": {"Ta 5d": 68, "Ge 4p": 27, "Ge 4s": 2, "the rest": 3}, "states_at_the_fermi_level_per_eV_per_atom_of_its_element": {"Ta 5d": 0.69, "Ge 4s": 0.011, "Ge 4p": 0.14}}, "structure": {"origin_choice": 2, "cell": {"a": 3.545, "c": 8.064}, "sites": [["Ta", "2c", 0.25, 0.25, 0.2575], ["Ge", "2a", 0.75, 0.25, 0], ["Ge", "2c", 0.25, 0.25, 0.6007]], "relaxed_in": "r²SCAN", "starting_structure": "a calculated one from the Alexandria database"}, "ground_state": {"method": "r²SCAN", "program": "our DFT code", "energy_above_hull_meV_per_atom": 91, "magnetic_order": "none"}, "notes_on_the_results": {"notes": ["Within 1.5 eV of the Fermi level the density of states, per eV and atom and averaged over about 0.1 eV, is highest (1.40) at −0.90 eV. It stays above half of that from −1.28 to −0.68 eV. Within 1.5 eV of the Fermi level it is lowest (0.16) at +1.30 eV.", "The remaining notes are on the crystal's structure and ground state.", "Another structure of this formula, a measured one (COD 1528656) in space group P6_222, lies 65 meV per atom below the crystal."]}, "run_times": {"this_property": ["Our DFT code, r²SCAN single point with density of states (6 atoms, 500 k-points, 2,888-point k-mesh for the density of states): 28 s on 4 vCPUs (AMD EPYC)."]}}